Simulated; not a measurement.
{"formula": "SrMg2Cu2Ge2", "space_group": "R-3m", "property": "orbital make-up of the electronic states", "method": {"name": "r²SCAN, with Löwdin's projections of the states", "program": "our DFT code", "known_error": "In our tests on 61 crystals, our DFT code and VASP agreed within 0.05 eV on a centre and 1 point on a share nine times in ten, but another choice of orbitals often changes a share by 10 to 60% of itself, and typically moves a centre by 0.1 eV, or by 0.3 for an early metal's d and 0.7 for a metal's p."}, "notes": ["Our DFT code projects the states on free atoms' orbitals, made orthogonal by Löwdin's method, and our own script averages over energy, so counts and shares are approximate.", "A shell's centre is the mean energy of the middle 80% of its filled states, over all its element's atoms, and its marks are the means around their 10% and 90% points. Its count includes its share of the bonds, so a formally empty shell has one too.", "Energies are from the Fermi level, and states are counted down to −12 eV, or −17 for Ge 4s and Ge 4p. A shell may have gaps between its marks, so its centre is a mean and needn't be a level. Weight in a distant band can pull a mark far out, and the centre too.", "Densities of states are of both spins, and are converged to about 5%, except beside narrow peaks and in dips. Those at the Fermi level are averaged over about 0.1 eV, so beside a steep edge they take in its tail.", "The rest of the states lies in shells that aren't named, such as most elements' outer s, or in no orbital, as between the atoms. Most metals' empty p shells aren't projected on, so their neighbours' counts and shares take in part of that weight.", "The empty d shell of Sr is projected on for the shares, and not for the counts.", "The d shell of Sr is wide enough to take in part of the neighbours' states, so its weight at the Fermi level can be too high."], "values": {"filled_shells": {"Cu 3d": {"electrons_per_atom": 9.8, "centre_eV": -3.36, "lower_mark_eV": -4.1, "upper_mark_eV": -2.5}, "Ge 4s": {"electrons_per_atom": 1.6, "centre_eV": -8.94, "lower_mark_eV": -10.1, "upper_mark_eV": -3.9}, "Ge 4p": {"electrons_per_atom": 4.2, "centre_eV": -2.84, "lower_mark_eV": -5.2, "upper_mark_eV": -1.0}}, "states_at_the_fermi_level_per_eV_per_atom": 0.22, "mean_states_per_eV_per_atom_in_ranges_from_the_fermi_level": {"−1.5 to 0 eV": 0.34, "−0.3 to 0 eV": 0.22, "0 to 0.3 eV": 0.21, "0 to 1.5 eV": 0.22}, "shares_at_the_fermi_level_percent": {"Ge 4p": 31, "Sr 4d": 29, "Cu 3d": 8, "Ge 4s": 1, "the rest": 30}, "states_at_the_fermi_level_per_eV_per_atom_of_its_element": {"Sr 4d": 0.45, "Cu 3d": 0.064, "Ge 4s": 0.007, "Ge 4p": 0.24}}, "structure": {"cell": {"a": 4.292, "c": 25.754}, "sites": [["Sr", "3a", 0, 0, 0], ["Mg", "6c", 0, 0, 0.1348], ["Cu", "6c", 0, 0, 0.4259], ["Ge", "6c", 0, 0, 0.2477]], "relaxed_in": "r²SCAN", "starting_structure": "a calculated one from the Alexandria database"}, "ground_state": {"method": "r²SCAN", "program": "our DFT code", "energy_above_hull_meV_per_atom": 16, "magnetic_order": "none"}, "notes_on_the_results": {"notes": ["Within 1.5 eV of the Fermi level the density of states, per eV and atom and averaged over about 0.1 eV, is highest (0.92) at −1.25 eV. Within 1.5 eV of the Fermi level it is lowest (0.13) at −0.45 eV."]}, "run_times": {"this_property": ["Our DFT code, r²SCAN single point with density of states, 2 runs (7 atoms, 10×10×10 k-mesh, 18×18×18 k-mesh for the density of states): 29 to 30 s each on 16 vCPUs (AMD EPYC).", "Of these, the runs added for the analysis of the shells (methods run: r²SCAN) used 7.7 vCPU-minutes.", "Of these, the runs added for the analysis of the Fermi level (methods run: r²SCAN) used 8.0 vCPU-minutes.", "A calculation may also rest on runs that weren't added for it."]}}